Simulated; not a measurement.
{"formula": "FePd6Au", "space_group": "P4/mmm", "property": "magnetic moments under pressure", "method": {"name": "r²SCAN, from cells of slightly less and more volume with the shape and atoms relaxed, at 0 K", "program": "dft", "known_error": "In our tests of r²SCAN on three strongly magnetic metals, the net moment's fall with pressure was within 12% of the measured one in two of them, but three times too small in YFe₂, and in 29 crystals whose d ln m/d ln V was 1 or more, another meta-GGA found no magnetic order in half, and typically differed by a factor of two in the rest."}, "notes": ["The values leave out spin–orbit coupling.", "The remaining notes are on the crystal's structure and ground state.", "r²SCAN puts the magnetic metals Cr, Fe and Co too low in energy beside many of their compounds, so one that has been made can seem unstable, most of all where that element is among its competing phases.", "r²SCAN can give a metal moments that are too large, or that the real one lacks, and can choose the wrong order."], "structure": {"cell": {"a": 3.916, "c": 7.805}, "sites": [["Fe", "1a", 0, 0, 0], ["Pd", "1c", 0.5, 0.5, 0], ["Pd", "1d", 0.5, 0.5, 0.5], ["Pd", "4i", 0, 0.5, 0.2374], ["Au", "1b", 0, 0, 0.5]], "relaxed_in": "r²SCAN", "starting_structure": "a calculated one from the Alexandria database"}, "values": {"log_moment_slope_with_log_volume": 0.16, "hydrostatic_bulk_modulus_GPa": 180}, "ground_state": {"method": "r²SCAN", "program": "dft", "energy_above_hull_meV_per_atom": 4, "magnetic_order": "ferromagnetic"}, "notes_on_the_results": {"notes": ["With 2% less and more volume (steps of 0.02 in ln V), and the shape and atoms relaxed, in the same magnetic order, the pressure changes by +3.79 and −3.39 GPa, which is a bulk modulus of 180 GPa. Each 1% of volume changes a by 0.33% and c by 0.34%.", "The integral of the spin density's size, which is 0.73 μB per atom, changes by −0.35% when squeezed and by +0.29% when stretched, so d ln m/d ln V is 0.16. The net moment changes by −0.012 and +0.010 μB per formula unit."]}, "run_times": {"this_property": ["r²SCAN relaxation in a fixed cell, 5 runs (8 atoms, 810 k-points, spin-polarised): from 16 s (2 steps) to 23 s (3 steps) on 16 vCPUs (AMD EPYC), summing to 96 s."]}}